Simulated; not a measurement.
{"formula": "NbPd12Ga3", "space_group": "P4/mmm", "property": "electric field gradients and quadrupole couplings", "method": {"name": "r²SCAN", "program": "our DFT code", "known_error": "In our tests on 74 crystals, 83 quadrupole couplings of various elements lay typically 10% from the measured ones, and within 25% four times in five, though small ones can be far off."}, "notes": ["The gradients are for atoms at rest. Vzz is the tensor's principal value of largest size. A coupling is the size of eQVzz/h, for the isotope's tabulated quadrupole moment Q (Stone, IAEA, INDC(NDS)-0833, 2021). A site's number counts its element's sites in the structure's order."], "caution": "Some of these results are doubtful; see the notes after them.", "structure": {"cell": {"a": 3.909, "c": 15.53}, "sites": [["Nb", "1a", 0, 0, 0], ["Pd", "1c", 0.5, 0.5, 0], ["Pd", "1d", 0.5, 0.5, 0.5], ["Pd", "2h", 0.5, 0.5, 0.2496], ["Pd", "4i", 0, 0.5, 0.1242], ["Pd", "4i", 0, 0.5, 0.3756], ["Ga", "1b", 0, 0, 0.5], ["Ga", "2g", 0, 0, 0.2585]], "relaxed_in": "r²SCAN", "starting_structure": "a calculated one from the Alexandria database"}, "values": {"sites": {"Nb": {"Vzz_1e21_V_per_m2": 0.71, "asymmetry": 0.0, "isotope": "93Nb", "quadrupole_coupling_size_MHz": 5.51, "highest_NQR_line_MHz": 0.919}, "Pd1": {"Vzz_1e21_V_per_m2": -9.71, "asymmetry": 0.0, "isotope": "105Pd", "quadrupole_coupling_size_MHz": 155, "highest_NQR_line_MHz": 46.5}, "Pd2": {"Vzz_1e21_V_per_m2": -5.3, "asymmetry": 0.0, "isotope": "105Pd", "quadrupole_coupling_size_MHz": 84.6, "highest_NQR_line_MHz": 25.4}, "Pd3": {"Vzz_1e21_V_per_m2": -6.0, "asymmetry": 0.0, "isotope": "105Pd", "quadrupole_coupling_size_MHz": 95.8, "highest_NQR_line_MHz": 28.7}, "Pd4": {"Vzz_1e21_V_per_m2": -8.48, "asymmetry": 0.02, "isotope": "105Pd", "quadrupole_coupling_size_MHz": 135, "highest_NQR_line_MHz": 40.6}, "Pd5": {"Vzz_1e21_V_per_m2": -6.05, "asymmetry": 0.11, "isotope": "105Pd", "quadrupole_coupling_size_MHz": 96.6, "highest_NQR_line_MHz": 28.9}, "Ga1": {"Vzz_1e21_V_per_m2": 0.08, "asymmetry": 0.0, "Vzz_axis": "along c", "isotope": "69Ga", "quadrupole_coupling_size_MHz": 0.329, "highest_NQR_line_MHz": 0.165}, "Ga2": {"Vzz_1e21_V_per_m2": 0.44, "asymmetry": 0.0, "Vzz_axis": "along c", "isotope": "69Ga", "quadrupole_coupling_size_MHz": 1.81, "highest_NQR_line_MHz": 0.904}}}, "ground_state": {"method": "r²SCAN", "program": "our DFT code", "energy_above_hull_meV_per_atom": 28, "magnetic_order": "none"}, "notes_on_the_results": {"notes": ["At Ga1, a coarser mesh of k-points changes the gradient by 10%.", "By Löwdin's projections, Ga1's p orbital along the axis of Vzz holds 0.68 electrons, and the two across it 0.69 each on average; Ga2's p orbital along the axis of Vzz holds 0.70 electrons, and the two across it 0.69 each on average. These counts move charge from anions to cations, so they compare only between sites with like neighbours, and to about 0.03 electron. In our tests an imbalance of under 0.2 electron followed the gradient poorly.", "The gradient at Pd1, Pd2, Pd3, Pd4 and Pd5 is what is left of large parts that cancel. In our repeats of gradients over 0.3 × 10²¹ V/m² that passed our other checks, our DFT code's and VASP's sizes differed by over a quarter at 3 of 36 sites of Pd and 12 of 55 of Pt.", "At Nb, Pd1, Pd2, Pd3, Pd4 and Pd5, a coarser mesh of k-points may change the gradient by up to a quarter, or by 0.04 × 10²¹ V/m² where it is small."]}, "run_times": {"this_property": ["Our DFT code, r²SCAN single point with electric field gradients (16 atoms, 768 k-points): 14 s on 16 vCPUs (AMD EPYC).", "Our DFT code, r²SCAN single point with electric field gradients (16 atoms, 392 k-points): 46 s on 4 vCPUs (Intel Xeon).", "Our DFT code, r²SCAN single point (16 atoms, 864 k-points): 21 s on 16 vCPUs (AMD EPYC).", "Together these used 12 vCPU-minutes."]}}